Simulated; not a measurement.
{"formula": "Ta4Ru5Rh", "space_group": "C2/m", "property": "electric field gradients and quadrupole couplings", "method": {"name": "r²SCAN", "program": "dft", "known_error": "In our tests on 74 crystals, 83 quadrupole couplings of various elements lay typically 10% from the measured ones, and within 25% four times in five, though small ones can be far off."}, "notes": ["The gradients are for atoms at rest. Vzz is the tensor's principal value of largest size. A coupling is the size of eQVzz/h, for the isotope's tabulated quadrupole moment Q (Stone, IAEA, INDC(NDS)-0833, 2021). A site's number counts its element's sites in the structure's order.", "Spin–orbit coupling is left out, which can move the gradients at and beside Ta. In our tests it moved some heavy elements' by next to nothing, and Bi's in Bi₂Se₃ by over half."], "caution": "Some of these results are doubtful; see the notes after them.", "values": {"sites": {"Ta1": {"Vzz_1e21_V_per_m2": -8.29, "asymmetry": 0.77, "isotope": "181Ta", "quadrupole_coupling_size_MHz": 635, "highest_NQR_line_MHz": 127}, "Ta2": {"Vzz_1e21_V_per_m2": -3.15, "asymmetry": 0.71, "isotope": "181Ta", "quadrupole_coupling_size_MHz": 241, "highest_NQR_line_MHz": 48.9}, "Ru1": {"Vzz_1e21_V_per_m2": 6.25, "asymmetry": 0.35, "Vzz_axis": "along b", "isotope": "101Ru", "quadrupole_coupling_size_MHz": 69.5, "highest_NQR_line_MHz": 20.4}, "Ru2": {"Vzz_1e21_V_per_m2": -3.92, "asymmetry": 0.02, "Vzz_axis": "towards a neighbouring Ru", "isotope": "101Ru", "quadrupole_coupling_size_MHz": 43.6, "highest_NQR_line_MHz": 13.1}, "Ru3": {"Vzz_1e21_V_per_m2": 3.23, "asymmetry": 0.74, "Vzz_axis": "at 82° to its shortest bond (to Ta)", "isotope": "101Ru", "quadrupole_coupling_size_MHz": 35.9, "highest_NQR_line_MHz": 9.92}, "Rh": {"Vzz_1e21_V_per_m2": -8.99, "asymmetry": 0.4}}}, "structure": {"cell": {"a": 14.285, "b": 4.204, "c": 5.438, "beta": 110.05}, "sites": [["Ta", "4i", 0.1977, 0, 0.6308], ["Ta", "4i", 0.4152, 0, 0.1504], ["Ru", "2a", 0, 0, 0], ["Ru", "4i", 0.2051, 0, 0.1231], ["Ru", "4i", 0.3858, 0, 0.6412], ["Rh", "2c", 0, 0, 0.5]], "relaxed_in": "r²SCAN", "starting_structure": "a calculated one from the Alexandria database"}, "ground_state": {"method": "r²SCAN", "program": "dft", "energy_above_hull_meV_per_atom": 5, "magnetic_order": "none"}, "notes_on_the_results": {"notes": ["By Löwdin's projections, Ru1's d orbitals hold 7.29 electrons, and dxy + dx²−y² − (dxz + dyz)/2 − dz² is +0.05, with z along the axis of Vzz; Ru2's d orbitals hold 7.32 electrons, and dxy + dx²−y² − (dxz + dyz)/2 − dz² is −0.04, with z along the axis of Vzz; Ru3's d orbitals hold 7.35 electrons, and dxy + dx²−y² − (dxz + dyz)/2 − dz² is +0.05, with z along the axis of Vzz. These counts move charge from anions to cations, so they compare only between sites with like neighbours, and to about 0.03 electron. A positive imbalance makes Vzz more positive, but uneven p orbitals, which aren't counted, often outweigh it.", "At Ta1, Ta2 and Rh, a coarser mesh of k-points may change the gradient by up to a quarter, or by 0.04 × 10²¹ V/m² where it is small."]}, "run_times": {"this_property": ["r²SCAN single point with electric field gradients, 2 runs (10 atoms): 26 s (1,296 k-points) and 45 s (2,880 k-points) on 16 vCPUs (AMD EPYC).", "r²SCAN single point (10 atoms, 576 k-points): 15 s on 16 vCPUs (AMD EPYC).", "Together these used 23 vCPU-minutes."]}}